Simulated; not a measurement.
{"formula": "La3FeBi", "space_group": "R3m", "property": "Bader charges", "method": {"name": "r²SCAN+rVV10, with Bader's analysis of the density", "program": "our DFT code", "known_error": "In our tests on over 100 crystals, our DFT code's and VASP's mean charges of an element differed by 0.01 e in the median, and by about 0.3 e at most, in perchlorates, where our DFT code's match a calculation with all the electrons."}, "notes": ["A Bader charge is not an oxidation state: in a salt it's usually smaller, and in an alloy it also counts how the atoms share the space.", "Our own script averages the atoms' charges, and gives any maximum of the density on a bond between two like atoms of a non-metal or metalloid to those atoms.", "Electrons between the atoms, as in an electride, count as an atom's unless the density has a maximum there.", "The values leave out spin–orbit coupling.", "The remaining notes are on the crystal's structure and ground state.", "r²SCAN puts the magnetic metals Cr, Fe and Co too low in energy beside many of their compounds, so one that has been made can seem unstable, most of all where that element is among its competing phases."], "structure": {"cell": {"a": 7.384, "c": 9.131}, "sites": [["La", "9b", 0.1653, 0.8347, 0], ["Fe", "3a", 0, 0, 0.1408], ["Bi", "3a", 0, 0, 0.6626]], "relaxed_in": "r²SCAN+rVV10", "starting_structure": "a calculated one from the Open Quantum Materials Database"}, "values": {"mean_charges_e": {"La": 0.96, "Fe": -1.14, "Bi": -1.74}, "mean_basin_volumes_Å3": {"La": 25.8, "Fe": 18.3, "Bi": 48.1}}, "ground_state": {"method": "r²SCAN+rVV10", "program": "our DFT code", "energy_above_hull_meV_per_atom": 134, "magnetic_order": "none"}, "run_times": {"this_property": ["Our DFT code, r²SCAN+rVV10 single point with Bader charges (5 atoms, 686 k-points): 42 s on 4 vCPUs (AMD EPYC)."]}}